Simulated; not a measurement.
{"material": "Fm-3m HfN(100) on Fm-3m ThSe(100)", "family": "joints between two conductors", "design": {"substrate": "ThSe", "film": "HfN", "fit": 1}, "method": "One abrupt interface between two stoichiometric slabs in vacuum, at 0 K, with the film strained to the substrate. Indices are on the axes of each space group's standard setting. Each crystal was relaxed beforehand in r²SCAN+rVV10 in VASP. The learned potential PET-MAD ranked its faces and endings, and with D3 chose the arrangement, and but for magnetic metals and some other magnets set the film's thinning and inner displacements and each slab's far face, which DFT holds as they are. r²SCAN+rVV10 in our DFT code (PAW, 480 eV, dipole correction) relaxed up to 6 Å on each side of the interface, and the same atoms of each slab alone, for up to three pairs of endings. The values are those of the pair with the highest work of separation less the cost of its two cuts, which is the potential's less what the bare slabs gain in DFT.", "check_against_measurements": {"summary": "The works were compared with published values for 30 pairs. The 6 pairs of solid elements, whose values rest on estimated surface energies, were 0.27 J/m² off (root mean square), but the 24 of a metal on a carbide, nitride or boride, mostly measured as liquid drops and then raised by 28% (the median by which the solid metals' calculated surface energies exceed their liquids' measured surface tensions), were 1.3 J/m² too high on average, and their differences hardly beat predicting none (1.15 against 1.26 J/m²). The work functions of 41 faces, nearly all of elements, were 0.31 eV off, and 0.11 eV too low on average. Works between other compounds, and the distance, are unchecked. About a fifth of the library was added after this comparison: most of its magnets, ordered alloys and semimetals, every crystal of over 24 atoms, and those with Pr, Nd or a noble gas.", "properties": {"work of separation": {"bar": "missed, with an error in a change of 1.18 J/m², against a bar of 0.45 and 1.44 for predicting no change", "least_change_taken_as_resolved": "1.45 J/m²"}, "contact potential": {"bar": "missed, with an error in a change of 0.41 eV, against a bar of 0.30 and 0.82 for predicting no change", "least_change_taken_as_resolved": "0.45 eV"}}}, "warnings": ["Nothing tests how far the two crystals would react in time, or whether this interface could be grown. Other faces, endings or oxygen contents can give very different values."], "substrate": {"formula": "ThSe", "space_group": "Fm-3m", "lattice_lengths_A": [5.926, 5.926, 5.926], "face": "(100)", "cells_in_the_ending": 1, "outer_planes_before_relaxing": "ThSe, ThSe at 3.0 Å", "on_the_relaxed_bare_face": "each element's outermost atom lies at a depth of 0.0 Å for Se and 0.6 Å for Th", "bare_work_function_eV": 2.7}, "film": {"formula": "HfN", "space_group": "Fm-3m", "lattice_lengths_A": [4.514, 4.514, 4.514], "face": "(100)", "cells_in_the_ending": 1, "outer_planes_before_relaxing": "HfN, HfN at 2.3 Å", "on_the_relaxed_bare_face": "each element's outermost atom lies at a depth of 0.0 Å for N and 0.2 Å for Hf", "note": "The lattice lengths are the unstrained crystal's, and the bare levels the strained film's.", "bare_work_function_eV": 2.14}, "fit": "9 cells of HfN(100) on 5 of ThSe(100), with [01-1] along [01-3], in 87.8 Å² and 148 atoms; the film is strained by −2.1% and −2.1% in the plane and +0.9% along its normal", "values": {"work_of_separation_J_per_m2": 1.2, "shortest_distance_across_A": 2.79, "contact_potential_eV": -0.56}, "standard_errors": {}, "definitions": {"work_of_separation_J_per_m2": "The energy to part the interface into two relaxed slabs, with the film still strained.", "shortest_distance_across_A": "The shortest distance between an atom of the substrate and one of the film.", "contact_potential_eV": "The film's work function less the substrate's, on the bare faces that join."}, "search": ["the learned potential PET-MAD, with D3's dispersion, relaxed 32 placings, and has a work of separation of 0.91 J/m² for this one", "ThSe ends, before relaxing and in one cell of its face, in ThSe, ThSe at 3.0 Å", "HfN ends, before relaxing and in one cell of its face, in HfN, HfN at 2.3 Å"], "other_endings": [], "bonding": "shortest distance across 2.79 Å (Hf–Se, the film's atom first); contacts within 1.17 times their covalent radii and 0.7 Å of both atoms' shortest: Hf–Se 10.3 per nm² at 2.79–3.43 Å, N–Th 1.1 per nm² at 2.83 Å, Hf–Th 4.6 per nm² at 3.47–3.48 Å", "structure": {"cell_A": [[4.191, 8.381, 0.0], [-8.381, 4.191, 0.0], [0.0, 0.0, 38.4]], "symbols": "Th Se Th Se Th Se Th Se Th Se Th Se Th Se Th Se Th Se Th Se Th Se Th Se Th Se Th Se Th Se Th Se Th Se Th Se Th Se Th Se Hf N Hf N Hf N Hf N Hf N Hf N Hf N Hf N Hf N Hf N Hf N Hf N Hf N Hf N Hf N Hf N Hf N Hf N Hf N Hf N Hf N Hf N Hf N Hf N Hf N Hf N Hf N Hf N Hf N Hf N Hf N Hf N Hf N Hf N Hf N Hf N Hf N Hf N Hf N Hf N Hf N Hf N Hf N Hf N Hf N Hf N Hf N Hf N Hf N Hf N Hf N Hf N Hf N Hf N", "substrate_atoms": 40, "positions_from_the_learned_potential_A": [[-2.08, 6.21, 7.87], [-4.17, 4.12, 7.26], [-4.18, 4.16, 10.36], [-2.08, 6.25, 10.72], [-2.11, 6.32, 13.8], [-4.19, 4.2, 13.33], [-4.16, 4.24, 16.27], [-2.12, 6.39, 16.84], [-2.08, 10.4, 7.87], [-4.17, 8.31, 7.26], [-4.18, 8.35, 10.36], [-2.08, 10.44, 10.72], [-2.1, 10.47, 13.76], [-4.21, 8.39, 13.32], [-4.29, 8.4, 16.24], [-2.14, 10.51, 16.81], [-6.27, 6.21, 7.87], [-4.17, 12.5, 7.26], [-4.18, 12.54, 10.36], [-6.27, 6.25, 10.72], [-6.29, 6.28, 13.81], [4.18, 8.38, 13.33], [-0.05, 0.12, 16.27], [-6.3, 6.25, 16.86], [2.12, 6.21, 7.87], [0.02, 4.12, 7.26], [0.01, 4.16, 10.36], [2.11, 6.25, 10.72], [2.1, 6.3, 13.8], [-0.01, 4.2, 13.56], [-0.03, 4.22, 16.72], [2.14, 6.32, 16.85], [-2.08, 2.02, 7.87], [0.02, 8.31, 7.26], [0.01, 8.35, 10.36], [-2.08, 2.06, 10.72], [-2.12, 2.09, 13.8], [0.0, 8.38, 13.32], [-0.01, 8.35, 16.25], [-2.21, 2.13, 16.84], [-2.88, 5.66, 30.92], [-4.97, 4.96, 31.14], [-4.98, 4.96, 28.74], [-2.88, 5.66, 28.75], [-2.88, 5.66, 26.47], [-4.98, 4.96, 26.47], [-4.98, 4.96, 24.18], [-2.88, 5.66, 24.26], [-2.87, 5.65, 21.98], [-4.97, 4.96, 21.87], [-4.99, 4.98, 19.7], [-2.89, 5.66, 19.77], [-1.48, 8.45, 30.92], [-3.58, 7.75, 31.14], [-3.58, 7.75, 28.74], [-1.48, 8.45, 28.75], [-1.48, 8.45, 26.47], [-3.58, 7.76, 26.47], [-3.58, 7.76, 24.18], [-1.48, 8.45, 24.24], [-1.48, 8.45, 21.96], [-3.58, 7.75, 21.88], [-3.56, 7.73, 19.72], [-1.48, 8.46, 19.68], [-4.28, 2.87, 30.92], [-2.18, 10.55, 31.14], [-2.18, 10.55, 28.74], [-4.28, 2.87, 28.75], [-4.28, 2.87, 26.47], [-2.18, 10.55, 26.47], [-2.18, 10.55, 24.17], [-4.28, 2.86, 24.24], [-4.28, 2.87, 21.96], [-2.18, 10.55, 21.86], [-2.18, 10.54, 19.63], [-4.28, 2.86, 19.67], [-0.09, 4.26, 30.92], [-2.18, 3.56, 31.14], [-2.18, 3.56, 28.74], [-0.09, 4.26, 28.75], [-0.09, 4.26, 26.47], [-2.18, 3.56, 26.47], [-2.18, 3.56, 24.17], [-0.09, 4.26, 24.19], [-0.09, 4.26, 21.87], [-2.18, 3.56, 21.83], [-2.2, 3.54, 19.57], [-0.08, 4.26, 19.49], [1.31, 7.06, 30.92], [-0.78, 6.36, 31.14], [-0.79, 6.36, 28.74], [1.31, 7.06, 28.75], [1.31, 7.06, 26.47], [-0.79, 6.36, 26.47], [-0.79, 6.36, 24.17], [1.31, 7.05, 24.25], [1.3, 7.04, 21.98], [-0.78, 6.35, 21.83], [-0.81, 6.37, 19.56], [1.31, 7.06, 19.76], [-1.48, 1.47, 30.92], [0.61, 9.15, 31.14], [0.61, 9.15, 28.74], [-1.48, 1.47, 28.75], [-1.48, 1.47, 26.47], [0.61, 9.15, 26.47], [0.61, 9.15, 24.18], [-1.48, 1.47, 24.26], [-1.48, 1.48, 21.98], [0.61, 9.15, 21.87], [0.63, 9.16, 19.7], [-1.48, 1.45, 19.78], [-5.67, 7.06, 30.92], [0.61, 2.17, 31.14], [0.61, 2.17, 28.74], [-5.67, 7.06, 28.75], [-5.67, 7.06, 26.47], [0.61, 2.17, 26.47], [0.61, 2.17, 24.18], [-5.68, 7.05, 24.26], [-5.69, 7.06, 21.98], [0.61, 2.17, 21.83], [0.63, 2.14, 19.56], [-5.66, 7.05, 19.78], [-4.28, 9.85, 30.92], [2.01, 4.96, 31.14], [2.01, 4.96, 28.74], [-4.28, 9.85, 28.75], [-4.28, 9.85, 26.47], [2.01, 4.96, 26.47], [2.0, 4.96, 24.18], [-4.28, 9.85, 24.24], [-4.28, 9.84, 21.96], [2.0, 4.96, 21.83], [2.03, 4.98, 19.56], [-4.27, 9.85, 19.68], [-7.07, 4.26, 30.92], [3.41, 7.75, 31.14], [3.4, 7.75, 28.74], [-7.07, 4.26, 28.75], [-7.07, 4.26, 26.47], [3.4, 7.76, 26.47], [3.41, 7.75, 24.18], [-7.07, 4.26, 24.24], [-7.07, 4.26, 21.96], [3.41, 7.75, 21.87], [3.38, 7.74, 19.71], [-7.07, 4.25, 19.67]], "relaxed_positions_A": [[-2.08, 6.21, 7.87], [-4.17, 4.12, 7.26], [-4.18, 4.16, 10.36], [-2.08, 6.25, 10.72], [-2.1, 6.31, 13.73], [-4.2, 4.2, 13.31], [-4.17, 4.25, 16.28], [-2.12, 6.39, 16.79], [-2.08, 10.4, 7.87], [-4.17, 8.31, 7.26], [-4.18, 8.35, 10.36], [-2.08, 10.44, 10.72], [-2.1, 10.48, 13.7], [-4.2, 8.37, 13.3], [-4.28, 8.4, 16.28], [-2.13, 10.51, 16.76], [-6.27, 6.21, 7.87], [-4.17, 12.5, 7.26], [-4.18, 12.54, 10.36], [-6.27, 6.25, 10.72], [-6.29, 6.27, 13.73], [4.17, 8.38, 13.31], [-0.04, 0.09, 16.29], [-6.31, 6.27, 16.79], [2.12, 6.21, 7.87], [0.02, 4.12, 7.26], [0.01, 4.16, 10.36], [2.11, 6.25, 10.72], [2.1, 6.28, 13.74], [-0.01, 4.19, 13.47], [-0.04, 4.23, 16.58], [2.13, 6.32, 16.8], [-2.08, 2.02, 7.87], [0.02, 8.31, 7.26], [0.01, 8.35, 10.36], [-2.08, 2.06, 10.72], [-2.13, 2.09, 13.73], [-0.0, 8.38, 13.3], [-0.0, 8.36, 16.27], [-2.19, 2.13, 16.78], [-2.87, 5.65, 30.87], [-4.96, 4.95, 31.09], [-4.97, 4.95, 28.7], [-2.87, 5.65, 28.71], [-2.87, 5.65, 26.43], [-4.97, 4.95, 26.43], [-4.96, 4.95, 24.12], [-2.87, 5.65, 24.22], [-2.87, 5.65, 21.94], [-4.96, 4.95, 21.79], [-4.97, 4.97, 19.59], [-2.86, 5.66, 19.74], [-1.47, 8.44, 30.87], [-3.57, 7.75, 31.09], [-3.57, 7.74, 28.7], [-1.47, 8.44, 28.71], [-1.47, 8.44, 26.43], [-3.57, 7.75, 26.43], [-3.57, 7.75, 24.12], [-1.48, 8.44, 24.22], [-1.47, 8.44, 21.93], [-3.57, 7.75, 21.8], [-3.56, 7.72, 19.6], [-1.49, 8.45, 19.65], [-4.27, 2.86, 30.87], [-2.17, 10.54, 31.09], [-2.17, 10.54, 28.7], [-4.27, 2.86, 28.71], [-4.27, 2.86, 26.43], [-2.17, 10.54, 26.43], [-2.17, 10.54, 24.12], [-4.27, 2.85, 24.22], [-4.26, 2.86, 21.92], [-2.17, 10.54, 21.8], [-2.17, 10.54, 19.55], [-4.27, 2.84, 19.65], [-0.07, 4.25, 30.87], [-2.17, 3.55, 31.09], [-2.17, 3.55, 28.7], [-0.08, 4.25, 28.71], [-0.08, 4.25, 26.43], [-2.17, 3.56, 26.43], [-2.17, 3.56, 24.12], [-0.08, 4.25, 24.18], [-0.08, 4.25, 21.88], [-2.17, 3.56, 21.77], [-2.19, 3.54, 19.51], [-0.08, 4.25, 19.41], [1.32, 7.05, 30.87], [-0.77, 6.35, 31.09], [-0.78, 6.35, 28.7], [1.32, 7.05, 28.71], [1.32, 7.05, 26.43], [-0.78, 6.35, 26.43], [-0.77, 6.35, 24.12], [1.32, 7.04, 24.22], [1.32, 7.04, 21.94], [-0.77, 6.35, 21.77], [-0.78, 6.37, 19.51], [1.33, 7.04, 19.74], [-1.47, 1.46, 30.87], [0.62, 9.14, 31.09], [0.62, 9.14, 28.7], [-1.47, 1.46, 28.71], [-1.47, 1.46, 26.43], [0.62, 9.14, 26.43], [0.62, 9.14, 24.12], [-1.47, 1.46, 24.22], [-1.47, 1.46, 21.94], [0.62, 9.14, 21.8], [0.64, 9.15, 19.6], [-1.48, 1.46, 19.74], [-5.66, 7.05, 30.87], [0.62, 2.16, 31.09], [0.62, 2.16, 28.7], [-5.66, 7.05, 28.71], [-5.66, 7.05, 26.43], [0.62, 2.16, 26.43], [0.62, 2.16, 24.12], [-5.67, 7.05, 24.22], [-5.67, 7.05, 21.94], [0.62, 2.16, 21.77], [0.63, 2.14, 19.52], [-5.67, 7.04, 19.74], [-4.27, 9.84, 30.87], [2.02, 4.95, 31.09], [2.02, 4.95, 28.7], [-4.27, 9.84, 28.71], [-4.27, 9.84, 26.43], [2.02, 4.95, 26.43], [2.02, 4.95, 24.12], [-4.27, 9.85, 24.22], [-4.27, 9.84, 21.92], [2.02, 4.95, 21.77], [2.04, 4.96, 19.52], [-4.26, 9.85, 19.65], [-7.06, 4.25, 30.87], [3.42, 7.75, 31.09], [3.41, 7.74, 28.7], [-7.06, 4.25, 28.71], [-7.06, 4.25, 26.43], [3.42, 7.75, 26.43], [3.42, 7.75, 24.12], [-7.06, 4.25, 24.22], [-7.07, 4.26, 21.92], [3.42, 7.75, 21.79], [3.39, 7.74, 19.59], [-7.05, 4.25, 19.64]], "largest_force_eV_per_A": 0.054}, "run_times": ["structure search with the learned potential PET-MAD and D3 (148 atoms): 154 s on 16 vCPUs (AMD EPYC).", "r²SCAN+rVV10 relaxation of a slab in our DFT code, 3 runs (40 to 148 atoms): 59 to 673 s each on 16 vCPUs (AMD EPYC).", "r²SCAN+rVV10 single point of a slab in our DFT code, 3 runs (40 to 148 atoms): 45 to 670 s each on 16 vCPUs (AMD EPYC)."]}